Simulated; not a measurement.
{"formula": "Sr3Cu2Cd2Sb4", "space_group": "P-3m1", "property": "orbital make-up of the electronic states", "method": {"name": "r²SCAN+rVV10, with Löwdin's projections of the states", "program": "our DFT code", "known_error": "In our tests on 61 crystals, our DFT code and VASP agreed within 0.05 eV on a centre and 1 point on a share nine times in ten, but another choice of orbitals often changes a share by 10 to 60% of itself, and typically moves a centre by 0.1 eV, or by 0.3 for an early metal's d and 0.7 for a metal's p."}, "notes": ["Our DFT code projects the states on free atoms' orbitals, made orthogonal by Löwdin's method, and our own script averages over energy, so counts and shares are approximate.", "A shell's centre is the mean energy of the middle 80% of its filled states, over all its element's atoms, and its marks are the means around their 10% and 90% points. Its count includes its share of the bonds, so a formally empty shell has one too.", "In our tests against measurement (in arXiv:1505.05245 and arXiv:2007.11150), r²SCAN put the d states of Zn and Cd 1.6 to 3.2 eV too high.", "Energies are from the valence-band top, and states are counted down to −12 eV, or −17 for Cd 4d, Sb 5s and Sb 5p. A shell may have gaps between its marks, so its centre is a mean and needn't be a level. Weight in a distant band can pull a mark far out, and the centre too.", "The shares of the highest filled and the lowest empty state are means over any states that are degenerate with them. Those within 0.3 eV can differ, since a flatter band nearby can outweigh that state.", "The rest of the states lies in shells that aren't named, such as most elements' outer s, or in no orbital, as between the atoms. Most metals' empty p shells aren't projected on, so their neighbours' counts and shares take in part of that weight.", "The empty d shell of Sr is projected on for the shares, and not for the counts.", "The d shell of Sr is wide enough to take in part of the neighbours' states, so its weight in the filled states can be too high.", "These states are calculated without spin–orbit coupling, which would split Sb 5p.", "The remaining notes are on the crystal's structure and ground state.", "With spin–orbit coupling a gap in r²SCAN+rVV10 is usually too narrow, so it needn't be nearer the real one than the gap without."], "caution": "The crystal's structure or ground state is in some doubt; see the notes after the results.", "structure": {"cell": {"a": 4.589, "c": 16.632}, "sites": [["Sr", "1a", 0, 0, 0], ["Sr", "2c", 0, 0, 0.2605], ["Cu", "2d", "1/3", "2/3", 0.1317], ["Cd", "2d", "1/3", "2/3", 0.5598], ["Sb", "2d", "1/3", "2/3", 0.3804], ["Sb", "2d", "1/3", "2/3", 0.8698]], "relaxed_in": "r²SCAN+rVV10", "starting_structure": "a calculated one from the Alexandria database"}, "values": {"filled_shells": {"Cu 3d": {"electrons_per_atom": 9.9, "centre_eV": -3.09, "lower_mark_eV": -3.7, "upper_mark_eV": -2.2}, "Cd 4d": {"electrons_per_atom": 10.0, "centre_eV": -9.58, "lower_mark_eV": -10.1, "upper_mark_eV": -9.0}, "Sb 5s": {"electrons_per_atom": 1.8, "centre_eV": -9.78, "lower_mark_eV": -10.8, "upper_mark_eV": -6.5}, "Sb 5p": {"electrons_per_atom": 4.7, "centre_eV": -2.78, "lower_mark_eV": -4.9, "upper_mark_eV": -1.3}}, "shares_within_0.3_eV_of_the_valence_band_top_percent": {"Sb 5p": 69, "Cu 3d": 16, "Sr 4d": 8, "Cd 4d": 1, "the rest": 6}, "shares_within_0.3_eV_of_the_conduction_band_bottom_percent": {"Sr 4d": 63, "Sb 5p": 6, "Cu 3d": 2, "Sb 5s": 1, "the rest": 27}, "shares_of_the_highest_filled_state_percent": {"Sb 5p": 77, "Cu 3d": 15, "Sr 4d": 2, "Cd 4d": 1, "the rest": 5}, "shares_of_the_lowest_empty_state_percent": {"Sr 4d": 60, "Sb 5p": 6, "Sb 5s": 1, "Cu 3d": 1, "the rest": 31}}, "ground_state": {"method": "r²SCAN+rVV10", "program": "our DFT code", "energy_above_hull_meV_per_atom": 12, "magnetic_order": "none"}, "notes_on_the_results": {"notes": ["The remaining notes are on the crystal's structure and ground state.", "In r²SCAN+rVV10, a gap as narrow as this crystal's is often half the real one, or less."]}, "run_times": {"this_property": ["Our DFT code, r²SCAN+rVV10 single point with density of states, 2 runs (11 atoms, 192 k-points, 784-point k-mesh for the density of states): 28 to 31 s each on 16 vCPUs (Intel Xeon).", "Of these, the runs added for the analysis of the shells (methods run: r²SCAN+rVV10) used 8.3 vCPU-minutes.", "Of these, the runs added for the analysis of the band edges (methods run: r²SCAN+rVV10) used 7.5 vCPU-minutes.", "A calculation may also rest on runs that weren't added for it."]}}